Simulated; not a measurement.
{"formula": "Ti3NiO", "space_group": "Cmcm", "property": "optical response and colour of a metal", "method": {"name": "r²SCAN", "program": "dft", "known_error": "In our tests on 21 metals, its reflectance near 633 nm missed the measured one by 4 percentage points in the median, but by 19 to 28 in copper, TiN and AuAl₂, and in an earlier test by 38 in VN."}, "notes": ["The spectrum is that of independent particles, without local fields or spin–orbit coupling. The free electrons' damping isn't calculated, but taken as 0.1 eV. The transitions between bands are smeared by 0.1 eV, and their lifetimes, which would smooth peaks and dips, are left out.", "A reflectance is a flat surface's at normal incidence, and the colour is that of its mirror reflection in daylight. They and ε are means over polarisations. The film is free-standing and has that mean ε, and the sunlight is AM1.5G. The sphere is far smaller than the wavelength, and a value for a range is a mean over photon energy. The dip is the lowest clear local minimum from 390 to 750 nm, and its place is only rough.", "The lowest plasmon is taken as the first energy at which ε₁ rises through zero with an ε₂ under 2, or under 5 if that zero is sharp. The strongest peak of energy loss can lie far higher. Over 8 eV ε₁ often grazes zero, so the plasmon can be many eV wide, and another zero could have counted. Its energy hasn't been tested against measurement."], "structure": {"cell": {"a": 3.043, "b": 10.214, "c": 8.114}, "sites": [["Ti", "4c", 0, 0.0563, 0.25], ["Ti", "8f", 0, 0.366, 0.0563], ["Ni", "4c", 0, 0.7513, 0.25], ["O", "4a", 0, 0, 0]], "relaxed_in": "r²SCAN", "starting_structure": "a calculated one from the Alexandria database"}, "values": {"unscreened_plasma_energy_of_free_electrons_eV": 3.09, "least_unscreened_plasma_energy_over_polarisations_eV": 2.76, "polarisation_of_plasmon_and_onset": "along a", "lowest_plasmon_eV": 15.51, "interband_onset_eV": null, "reflectance_percent": {"450 nm": 48, "550 nm": 52, "633 nm": 58, "650 nm": 58}, "permittivity_at_633_nm": {"ε1": -2.7, "ε2": 22}, "dip_in_reflectance": {"wavelength_nm": 470, "reflectance_percent": 47}, "interband_ε2": {"0.5 eV": 56, "0.75 eV": 42, "1 eV": 30, "1.25 eV": 34, "1.5 eV": 30, "2 eV": 21, "3 eV": 16, "5 eV": 8.7}, "plasmonic_quality_−ε1/ε2_at_633_nm": 0.13, "colour_CIELAB": {"L*": 78, "a*": 3, "b*": 5, "C*": 6}, "sunlight_absorbed_by_an_opaque_piece_percent": 43, "daylight_through_a_10_nm_film_percent": 25, "width_of_hyperbolic_range_eV": 0.0, "absorption_of_a_small_sphere_in_water_um2_per_um3": {"400 to 700 nm": 14, "700 to 1350 nm": 4.3}, "mean_interband_ε2_from_800_to_2500_nm": 36}, "ground_state": {"method": "r²SCAN", "program": "dft", "energy_above_hull_meV_per_atom": 19, "magnetic_order": "none"}, "notes_on_the_results": {"notes": ["The free electrons' plasma energy is 3.09 eV (3.6 along a, 2.8 along b and 2.8 along c). The plasmon is given for light polarised along a, where the crystal conducts best. That polarisation's ε₁ first rises through zero at 1.12 eV, but with an ε₂ of 34 that is too damped to count as a plasmon. The lowest zero that is sharp, or has little loss, is the plasmon at 15.51 eV.", "For light polarised along a, the ε₂ of the transitions between bands is already over 1 at 0.3 eV, the lowest energy that is looked at, so no onset is given. A clear window, in which it stays under 1 just above the plasmon, is looked for only where the plasmon lies under 5 eV.", "At 633 nm, by axis, ε is −6.1 + 21i along a, −3.1 + 23i along b and 0.90 + 21i along c. Depending on the polarisation, it reflects 61% along a, 59% along b and 54% along c, a contrast of 7 points.", "The absorption of a small sphere of it in water has no strong, clear peak between 0.5 and 5 eV, but rises to 62 μm² per μm³ by 5 eV. The sphere's plasmon needs ε₁ near −3.5 and a small ε₂.", "From 1.37 eV to 2.54 eV, ε₁ is negative for one polarisation and positive for another, and that is the widest of several such stretches. But to count as hyperbolic it has to be larger in size than ε₂ in both, and no such range is 0.05 eV wide. Within that stretch it comes nearest at 1.74 eV, where ε is −4.5 + 28i along a, −0.97 + 27i along b and 4.0 + 26i along c."]}, "run_times": {"this_property": ["r²SCAN single point with independent-particle optics (10 atoms, 450 k-points, 225-point k-mesh for the optics, 143 bands, k·p interpolation between the k-points): 1.7 min on 4 vCPUs (AMD EPYC)."]}}